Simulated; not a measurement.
{"material": "amorphous SiO₂/largely crystalline HfO₂ with an oxide layer of Ac", "family": "dipole layers between amorphous silica and largely crystalline hafnia", "design": {"dopant": "Ac", "codopant": null, "share": 50}, "added_cations_1e14_per_cm2": {"Ac": 7.26}, "method": "Learned potentials made this structure. NEP89 quenched the two films, and PET-MAD relaxed them, and then, with every mass set to 25 u, melted the middle of the stack at 5000 K, held it at 3200 K for 4.5 ps, cooled it to 1400 K in 9 ps and then to 100 K, and relaxed it. r²SCAN at 500 eV (PAW, Γ point, dipole correction) then relaxed it for up to 12 steps, towards 0.12 eV/Å. Atoms tagged 0 stayed where the potentials put them, and those tagged 2 moved as one body. The undoped stacks' and crystalline oxides' values were calculated beforehand in the DFT code, with the same PAW files. A threshold shift is the vacuum step of a blank, which is the same stack with a layer of HfO₂, less this stack's.", "check_against_measurements": "This method missed its check: for six elements, differences between mean shifts were 0.32 V off, where 0.25 was allowed and predicting no change gives 0.44. That supports a large change's direction, and not its size. The other quantities are unchecked. No measured shift was compared for Ac.", "limits": "There is no silicon channel, gate metal or fixed charge, and the layer was put at the interface by hand. The potentials have no explicit long-range electrostatics. PET-MAD's energies favour large dipoles more than r²SCAN's do, so it probably exaggerates differences between layers. The slab's free faces can set its gap. The melt's height is fixed by an assumed volume for each oxide, which the added thickness mostly repeats.", "note": "This is one small glass. Its step scatters from glass to glass by 0.6 to 1.2 V, depending on the layer, so only the mean of many is a prediction. A state's shares are as the DFT code divides it among the atoms, and another division would give other shares.", "zero_of_the_shifts": "The blank only adds HfO₂ to HfO₂, which should shift nothing, yet its vacuum step lies 0.26 ± 0.05 V from that of the stack with no layer, for an unknown cause. So the zero of these shifts is unsure by about that much, and those from the blank were mostly more negative than the measured ones.", "threshold_shift_of_all_cells_V": {"mean": -0.705, "standard_error": 0.076, "cells": 128, "mean_from_the_stack_with_no_layer": -0.44}, "r2SCAN": {"vacuum_step_hafnia_less_silica_eV": 0.002, "slab_gap_eV": 4.155, "highest_filled_state_shares": {"O": 0.95, "Si": 0.0, "Hf": 0.05, "Ac": 0.0}, "lowest_empty_state_shares": {"O": 0.69, "Si": 0.26, "Hf": 0.01, "Ac": 0.05}, "threshold_shift_V": -0.798, "largest_force_left_eV_per_angstrom": 0.33, "dopants": {"Ac": {"effective_coordination_number": 6.19, "oxygen_bond_angstrom": 2.543, "share_of_its_oxygens_on_Si": 0.38, "share_of_its_oxygens_on_Hf": 0.65}}, "Si_O_Si_bridges": 40, "oxygens_on_one_Si": 16, "O_O_bonds": 0}, "structure_from_the_learned_potentials": {"cell_angstrom": [10.5, 10.5, 30.0], "elements": "O Si O O Si O O O Si O O O Si Si O O Si O O Si Si Si O O O O O O O Si Si O O Si O Si Si O Si O O O O O O O Si O O Si O Si O Si O Si O O O Si O O O Si O O Si Si O O O O O O Hf O O Hf O Hf O Hf O O Hf O O O O O O Hf O O Hf Hf O O Hf O Hf O O O O O O Hf Hf Hf O Hf O Hf Hf O Hf O O O O Hf O O O Hf Hf O O Hf O O O Hf O O Hf O O O Hf O O O Ac O O Ac O O O Ac O O Ac Ac Ac O O Ac O O O Ac", "tags": "11101001111001111000000001101101110011010000100011111010011010010000101122212222121121212211212111112211211111222112112211221221122212111222122111111111111111111111", "positions_angstrom": [[9.298, 9.658, 15.361], [2.531, 9.028, 17.168], [5.94, 6.154, 9.365], [5.727, 4.44, 7.501], [6.669, 4.695, 14.487], [9.86, 3.636, 6.101], [4.069, 10.345, 7.84], [7.586, 7.777, 10.607], [0.276, 10.157, 11.293], [7.162, 4.099, 10.033], [7.144, 5.656, 13.26], [3.89, 1.062, 5.497], [5.192, 7.603, 6.285], [5.917, 1.376, 11.075], [0.868, 4.682, 9.999], [3.283, 5.65, 9.223], [1.687, 5.927, 9.37], [2.062, 2.992, 5.85], [9.553, 6.292, 6.259], [6.739, 4.906, 8.658], [4.602, 10.347, 6.294], [10.162, 10.208, 6.727], [0.714, 2.523, 8.037], [4.682, 3.587, 5.413], [3.867, 2.398, 7.756], [8.068, 8.705, 13.169], [5.315, 3.25, 17.372], [0.279, 1.008, 5.93], [8.913, 2.315, 9.25], [8.47, 8.624, 9.573], [3.622, 2.554, 6.136], [1.516, 7.073, 10.517], [3.015, 1.088, 12.962], [9.463, 9.146, 13.823], [6.201, 0.14, 6.462], [4.479, 6.776, 9.129], [2.603, 8.059, 11.243], [0.348, 1.122, 10.542], [4.22, 1.172, 8.782], [3.179, 1.236, 10.069], [7.399, 4.626, 5.525], [4.439, 8.884, 5.587], [8.222, 4.952, 7.972], [5.248, 6.187, 5.49], [5.698, 1.258, 9.468], [1.017, 6.368, 7.966], [5.783, 4.693, 5.908], [9.318, 7.638, 8.595], [9.537, 3.641, 11.417], [0.695, 4.062, 11.505], [1.746, 9.463, 11.198], [3.158, 1.914, 11.588], [10.326, 10.298, 12.897], [8.778, 4.847, 6.425], [5.777, 0.038, 11.961], [7.301, 9.563, 6.965], [8.658, 9.953, 6.186], [1.945, 3.034, 11.67], [3.181, 7.71, 12.678], [10.303, 7.266, 7.35], [4.762, 2.419, 11.663], [10.142, 0.188, 8.281], [4.367, 7.405, 7.656], [8.278, 3.03, 10.541], [7.586, 9.566, 8.567], [0.325, 8.695, 6.697], [10.347, 1.604, 9.048], [0.586, 2.57, 6.422], [7.395, 1.991, 11.432], [6.732, 8.081, 6.562], [9.606, 9.299, 10.57], [4.025, 7.911, 10.269], [8.862, 9.612, 22.573], [5.363, 6.889, 22.772], [1.864, 8.364, 24.158], [5.378, 5.584, 18.821], [3.605, 1.968, 24.581], [0.11, 0.527, 23.051], [5.356, 4.36, 22.575], [0.11, 5.776, 23.058], [7.046, 5.673, 20.952], [5.365, 8.363, 24.162], [2.183, 3.912, 15.581], [5.295, 0.244, 18.584], [7.111, 0.525, 23.059], [5.064, 7.943, 19.96], [7.109, 1.965, 24.587], [7.245, 3.303, 19.795], [0.113, 9.659, 24.525], [1.861, 6.889, 22.77], [7.554, 8.673, 20.058], [8.804, 4.534, 20.365], [1.86, 1.64, 22.766], [6.932, 0.783, 16.14], [8.857, 3.112, 24.162], [1.712, 9.681, 20.369], [3.569, 0.102, 20.893], [6.295, 5.633, 15.787], [5.445, 9.882, 20.378], [5.574, 8.7, 14.807], [1.857, 3.111, 24.159], [7.116, 9.659, 24.535], [3.783, 6.122, 15.638], [3.71, 5.352, 20.896], [3.612, 7.219, 24.581], [3.827, 8.01, 17.529], [10.274, 2.361, 16.294], [5.498, 4.178, 20.391], [8.892, 10.175, 20.328], [4.131, 1.753, 18.038], [0.109, 1.964, 24.583], [3.611, 5.776, 23.056], [8.862, 6.89, 22.771], [4.174, 4.134, 15.916], [3.571, 6.583, 19.307], [8.86, 1.642, 22.769], [0.831, 3.739, 17.189], [0.066, 5.415, 20.899], [3.615, 9.662, 24.533], [0.114, 7.217, 24.586], [8.619, 0.253, 18.338], [6.848, 7.02, 19.311], [5.368, 9.61, 22.576], [5.361, 1.638, 22.773], [10.065, 3.598, 18.942], [8.864, 8.363, 24.159], [7.11, 5.775, 23.06], [2.194, 7.77, 20.041], [0.217, 0.632, 20.903], [3.61, 0.526, 23.056], [7.1, 4.408, 24.536], [1.867, 9.61, 22.572], [2.272, 10.035, 18.433], [5.357, 3.113, 24.161], [4.223, 2.757, 19.85], [2.212, 2.423, 18.064], [7.886, 9.778, 16.821], [8.851, 4.362, 22.578], [7.114, 7.215, 24.587], [1.857, 4.36, 22.576], [5.288, 7.395, 16.182], [0.102, 4.407, 24.532], [3.606, 4.41, 24.533], [8.46, 5.865, 18.868], [9.068, 6.472, 12.109], [10.338, 8.869, 19.858], [0.067, 5.454, 16.541], [1.503, 6.398, 14.854], [2.189, 5.243, 18.52], [1.308, 8.015, 16.846], [5.183, 3.925, 14.211], [1.836, 3.403, 20.377], [7.548, 3.432, 14.944], [3.884, 1.919, 15.832], [5.768, 8.155, 12.471], [0.198, 6.831, 18.672], [5.545, 1.315, 14.27], [10.365, 7.797, 13.682], [7.076, 0.492, 20.961], [7.952, 2.788, 17.323], [0.639, 5.131, 12.689], [6.896, 8.038, 17.384], [2.799, 9.905, 15.851], [1.618, 1.218, 14.994]]}, "structure_after_r2SCAN": {"cell_angstrom": [10.5, 10.5, 30.0], "elements": "O Si O O Si O O O Si O O O Si Si O O Si O O Si Si Si O O O O O O O Si Si O O Si O Si Si O Si O O O O O O O Si O O Si O Si O Si O Si O O O Si O O O Si O O Si Si O O O O O O Hf O O Hf O Hf O Hf O O Hf O O O O O O Hf O O Hf Hf O O Hf O Hf O O O O O O Hf Hf Hf O Hf O Hf Hf O Hf O O O O Hf O O O Hf Hf O O Hf O O O Hf O O Hf O O O Hf O O O Ac O O Ac O O O Ac O O Ac Ac Ac O O Ac O O O Ac", "tags": "11101001111001111000000001101101110011010000100011111010011010010000101122212222121121212211212111112211211111222112112211221221122212111222122111111111111111111111", "positions_angstrom": [[9.422, 9.898, 15.339], [3.008, 9.455, 16.722], [5.946, 6.172, 9.343], [5.727, 4.44, 7.501], [6.886, 4.816, 14.162], [9.86, 3.636, 6.101], [4.069, 10.345, 7.84], [7.668, 7.761, 10.575], [0.297, 10.215, 11.285], [7.159, 4.096, 10.01], [6.967, 5.864, 12.914], [3.89, 1.062, 5.497], [5.192, 7.603, 6.285], [5.916, 1.427, 11.055], [0.861, 4.69, 9.927], [3.295, 5.646, 9.223], [1.696, 5.932, 9.359], [2.062, 2.992, 5.85], [9.553, 6.292, 6.259], [6.739, 4.906, 8.658], [4.602, 10.347, 6.294], [10.162, 10.208, 6.727], [0.714, 2.523, 8.037], [4.682, 3.587, 5.413], [3.867, 2.398, 7.756], [8.155, 8.778, 13.162], [5.455, 3.6, 17.228], [0.279, 1.008, 5.93], [8.913, 2.313, 9.233], [8.515, 8.653, 9.571], [3.622, 2.554, 6.136], [1.514, 7.115, 10.457], [2.939, 1.123, 12.871], [9.524, 9.277, 13.828], [6.201, 0.14, 6.462], [4.479, 6.776, 9.129], [2.604, 8.113, 11.156], [0.384, 1.164, 10.519], [4.22, 1.172, 8.782], [3.157, 1.229, 10.025], [7.399, 4.626, 5.525], [4.439, 8.884, 5.587], [8.222, 4.952, 7.972], [5.248, 6.187, 5.49], [5.701, 1.308, 9.43], [1.017, 6.368, 7.966], [5.783, 4.693, 5.908], [9.318, 7.638, 8.595], [9.568, 3.66, 11.376], [0.712, 4.097, 11.447], [1.753, 9.504, 11.14], [3.158, 1.955, 11.523], [10.358, 10.427, 12.861], [8.778, 4.847, 6.425], [5.738, 0.045, 11.842], [7.301, 9.563, 6.965], [8.658, 9.953, 6.186], [1.976, 3.094, 11.582], [3.194, 7.723, 12.569], [10.303, 7.266, 7.35], [4.739, 2.465, 11.589], [10.142, 0.188, 8.281], [4.367, 7.405, 7.656], [8.291, 3.042, 10.536], [7.586, 9.566, 8.567], [0.325, 8.695, 6.697], [10.347, 1.604, 9.048], [0.586, 2.57, 6.422], [7.407, 2.003, 11.402], [6.732, 8.081, 6.562], [9.633, 9.355, 10.55], [4.01, 7.962, 10.181], [9.225, 10.284, 22.162], [5.725, 7.561, 22.361], [2.226, 9.035, 23.747], [5.688, 6.228, 18.354], [3.967, 2.639, 24.17], [0.472, 1.198, 22.64], [5.718, 5.031, 22.164], [0.472, 6.447, 22.647], [7.36, 6.316, 20.567], [5.727, 9.034, 23.751], [2.348, 4.112, 15.267], [5.749, 0.689, 18.15], [7.473, 1.197, 22.648], [5.441, 8.523, 19.677], [7.471, 2.636, 24.176], [7.527, 3.928, 19.439], [0.475, 10.33, 24.114], [2.223, 7.56, 22.359], [7.95, 9.426, 19.296], [9.113, 5.13, 19.957], [2.222, 2.311, 22.355], [7.155, 1.121, 15.766], [9.219, 3.783, 23.752], [2.068, 10.338, 19.886], [3.945, 0.758, 20.337], [6.663, 5.71, 15.544], [5.857, 10.45, 19.979], [5.643, 8.695, 14.562], [2.22, 3.783, 23.748], [7.478, 10.33, 24.124], [4.084, 6.207, 15.513], [4.081, 6.005, 20.532], [3.975, 7.891, 24.17], [4.211, 8.423, 17.18], [10.447, 2.783, 16.04], [5.786, 4.765, 19.964], [9.285, 10.929, 19.847], [4.269, 2.075, 17.96], [0.472, 2.636, 24.172], [3.973, 6.448, 22.646], [9.224, 7.561, 22.36], [4.368, 4.19, 15.653], [3.866, 7.185, 18.943], [9.222, 2.314, 22.358], [1.034, 4.147, 16.88], [0.354, 6.106, 20.509], [3.977, 10.333, 24.122], [0.476, 7.888, 24.175], [8.917, 1.101, 17.984], [7.171, 7.613, 18.94], [5.73, 10.281, 22.166], [5.723, 2.31, 22.362], [10.335, 4.154, 18.646], [9.226, 9.034, 23.748], [7.472, 6.446, 22.649], [2.525, 8.453, 19.641], [0.593, 1.299, 20.514], [3.972, 1.197, 22.645], [7.463, 5.079, 24.125], [2.229, 10.282, 22.161], [2.798, 10.638, 17.881], [5.719, 3.785, 23.75], [4.483, 3.331, 19.65], [2.394, 2.916, 17.899], [8.02, 10.288, 16.79], [9.214, 5.033, 22.167], [7.477, 7.887, 24.176], [2.22, 5.032, 22.165], [5.635, 7.409, 15.983], [0.465, 5.079, 24.121], [3.968, 5.082, 24.122], [8.77, 6.458, 18.487], [9.16, 6.535, 12.21], [10.728, 9.67, 19.223], [0.348, 5.883, 16.258], [1.878, 6.649, 14.549], [2.494, 5.877, 18.23], [1.701, 8.564, 16.446], [5.524, 3.856, 14.09], [2.097, 4.079, 20.023], [8.183, 3.935, 14.418], [3.947, 2.113, 15.855], [5.838, 8.1, 12.251], [0.484, 7.428, 18.243], [5.254, 0.781, 14.294], [10.484, 7.972, 13.682], [7.45, 1.094, 20.576], [8.083, 3.338, 16.824], [0.74, 5.213, 12.579], [7.158, 8.402, 16.996], [3.311, 10.172, 15.317], [1.583, 1.421, 14.925]]}, "run_times": ["melt and quench of 2 cells with the learned potential PET-MAD, 64 runs (164 atoms): 2,915 to 5,634 s each on 4 vCPUs (AMD EPYC, Intel Xeon).", "r²SCAN relaxation, 128 runs (164 atoms): 361 to 2,056 s each on 16 vCPUs (AMD EPYC, Intel Xeon).", "HSE06 single point, 4 runs (164 atoms): 862 to 1,192 s each on 16 vCPUs (AMD EPYC)."]}